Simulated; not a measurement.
{"material": "amorphous Ta₉₀Lu₁₀ oxide", "family": "amorphous high-κ oxides", "design": {"base": "Ta", "second": "Lu", "second_percent": 10, "third": null, "third_percent": 0, "fourth": null, "fourth_percent": 0, "nitrogen": 0}, "nominal_atomic_percent": {"Lu": 2.94, "O": 70.59, "Ta": 26.47}, "method": "One cell of this glass, which learned potentials quenched from the melt and DFT then relaxed. One cell's values scatter about the glass's. Springs kept the hot anions from pairing. So fast a quench leaves more disorder than a real glass has, and the composition may really crystallise or unmix. VASP then calculated the cells in r²SCAN+rVV10 at one k-point, without spin. A cell counts as relaxed if no force is over 0.15 eV/Å. A learned potential proposes how the ions follow a strain or a field, and directions in which it slides are pinned. That can leave one cell's modulus a fifth too high. The moduli are Voigt's averages, an upper bound. Neighbours are counted within 1.32 times the cation's usual distance to its three nearest anions, and their means are over the cations. The mean bond length averages each kind of bond's median. The formation energy is from the elements' crystals and molecules, whose runs had their own cutoff and k-meshes, with no correction. The electrons' responses are plain r²SCAN's. The spectrum is of independent electrons on a finer mesh, with the empty bands raised by HSE06's shift. Tauc's line is fitted where α is 30,000 to 200,000 per cm, and no gap is given where it ends well below the cells' lowest transitions. The index is at 633 nm, from ε∞ in a finite field, with that spectrum's dispersion.", "check_against_measurements": {"summary": "Against measurements on dense films and bulk glasses of oxides and oxynitrides, this method's mean error, and its root-mean-square error in a change, were: density 1% low and 5% (45 cases); Young's modulus 18% low and 21% (29 cases); index 1% high and 3% (34 cases); dielectric constant κ 3% low and 37% (76 cases); Tauc gap 13% low and 23% (31 cases, and 1 with no value). Over amorphous materials of all sorts, they were 1% high and 2% for 50 bond lengths, and 1% high and 13% for 53 coordination numbers. No formation energy or thermal conductivity was compared.", "properties": {"density": {"bar": "met", "least_change_taken_as_resolved": "12%"}, "Young's modulus": {"bar": "missed, with an error in a change of 21% (23% among films), against a bar of 11% and 64% for predicting no change", "least_change_taken_as_resolved": "26%"}, "refractive index": {"bar": "missed, with an error in a change of 4.1% among films, against a bar of 3.5% and 19% for predicting no change", "least_change_taken_as_resolved": "7%"}, "dielectric constant κ": {"bar": "missed, with an error in a change of 37% (45% among films), against a bar of 15% and 90% for predicting no change", "least_change_taken_as_resolved": "57%"}, "Tauc gap": {"bar": "missed, with an error in a change of 23%, against a bar of 9% and 39% for predicting no change", "least_change_taken_as_resolved": "26%"}, "mean bond length": {"bar": "missed, with an error in a change of 2.7% among films, against a bar of 2% and 22% for predicting no change", "least_change_taken_as_resolved": "4%"}, "mean coordination number": {"bar": "missed, with an error in a change of 13% (15% among films), against a bar of 10% and 69% for predicting no change", "least_change_taken_as_resolved": "17%"}}}, "atoms_in_the_cell": {"Lu": 3, "O": 72, "Ta": 27}, "density_g_per_cm3": 7.955, "youngs_modulus_gpa": 99.314, "mean_coordination": 5.8, "mean_bond_length_angstrom": 1.998, "formation_energy_ev_per_atom": -3.091, "static_dielectric_constant": 18.943, "refractive_index": 2.128, "tauc_gap_ev": 4.548, "bulk_modulus_gpa": 86.443, "shear_modulus_gpa": 37.949, "electronic_dielectric_constant": 4.344, "hse06_gap_between_levels_at_gamma_ev": 4.448, "failures": [], "structure_from_the_learned_potential": {"cubic_cell_side_angstrom": 11.194, "positions_angstrom": {"Lu": [[9.674, 3.648, 10.373], [8.769, 5.08, 3.771], [8.162, 9.366, 9.173]], "O": [[4.528, 0.503, 7.812], [9.607, 9.707, 3.54], [1.468, 9.079, 5.447], [1.685, 2.07, 2.845], [10.09, 3.499, 3.316], [9.44, 7.153, 0.379], [6.405, 5.664, 7.993], [4.982, 5.177, 5.817], [4.666, 9.989, 9.817], [1.273, 4.531, 2.591], [2.6, 0.368, 9.956], [8.206, 8.11, 2.185], [7.934, 8.768, 5.762], [10.497, 8.348, 6.112], [7.968, 5.108, 10.426], [5.977, 2.611, 6.266], [2.332, 10.532, 1.59], [6.413, 1.052, 9.77], [8.593, 3.993, 6.934], [1.75, 6.19, 10.146], [0.67, 8.533, 3.154], [4.095, 4.683, 9.43], [2.476, 1.311, 6.145], [0.955, 9.19, 9.431], [10.031, 2.422, 8.482], [1.318, 7.563, 7.673], [8.014, 0.709, 7.605], [5.903, 3.475, 11.107], [3.933, 7.776, 8.528], [2.751, 3.608, 4.912], [10.143, 0.503, 5.982], [6.5, 9.722, 7.851], [10.211, 9.873, 0.962], [2.689, 9.973, 7.636], [0.705, 0.207, 7.897], [8.572, 7.444, 8.245], [4.682, 0.95, 0.633], [4.812, 8.977, 6.025], [10.008, 9.807, 7.97], [7.733, 6.017, 5.596], [8.372, 2.131, 0.173], [10.148, 6.881, 3.658], [7.814, 5.383, 1.978], [3.411, 11.026, 4.146], [6.211, 0.354, 5.668], [10.209, 1.111, 2.378], [3.239, 6.066, 1.341], [6.38, 9.742, 3.51], [7.661, 11.081, 1.112], [2.335, 2.583, 8.586], [0.753, 11.165, 3.974], [5.945, 7.396, 1.836], [3.363, 8.38, 3.003], [8.212, 1.017, 4.209], [5.84, 6.419, 10.769], [0.2, 3.175, 6.074], [4.63, 2.067, 3.981], [3.07, 8.483, 11.142], [10.408, 5.894, 6.193], [6.581, 2.095, 2.375], [6.523, 3.264, 8.427], [9.375, 0.045, 9.874], [10.811, 4.421, 0.78], [7.323, 8.663, 11.033], [10.888, 1.932, 0.242], [1.984, 3.883, 11.116], [0.51, 7.103, 1.232], [0.18, 4.502, 8.897], [2.419, 5.063, 7.418], [1.979, 6.391, 4.839], [7.219, 3.733, 4.556], [5.0, 9.61, 1.176]], "Ta": [[10.494, 4.154, 7.183], [6.359, 9.728, 5.362], [0.666, 9.314, 7.394], [2.228, 7.836, 9.439], [10.174, 8.203, 1.882], [9.585, 0.532, 0.49], [4.603, 9.479, 8.009], [1.397, 5.474, 1.025], [6.86, 9.404, 1.605], [5.985, 4.899, 9.708], [0.455, 7.505, 4.777], [0.107, 2.943, 2.083], [2.222, 4.305, 9.315], [2.544, 0.814, 7.976], [2.848, 1.717, 4.319], [4.122, 7.714, 1.47], [7.613, 6.58, 0.608], [6.299, 1.382, 7.938], [9.92, 0.639, 7.841], [6.568, 1.97, 4.317], [6.735, 4.408, 6.577], [6.428, 1.833, 0.504], [2.104, 9.955, 3.373], [8.868, 7.265, 6.48], [3.122, 5.154, 5.749], [9.975, 0.182, 4.069], [3.599, 10.729, 0.081]]}}, "structure_relaxed_by_dft": {"cubic_cell_side_angstrom": 11.106, "positions_angstrom": {"Lu": [[9.561, 3.697, 10.254], [8.731, 5.015, 3.749], [8.089, 9.269, 9.13]], "O": [[4.486, 0.459, 7.768], [9.613, 9.689, 3.51], [1.504, 8.975, 5.382], [1.734, 2.098, 2.693], [10.011, 3.397, 3.286], [9.379, 7.101, 0.351], [6.317, 5.709, 7.928], [4.928, 5.147, 5.743], [4.655, 9.879, 9.764], [1.217, 4.558, 2.62], [2.556, 0.314, 9.914], [8.186, 8.073, 2.192], [7.903, 8.708, 5.691], [10.431, 8.293, 6.033], [7.844, 5.137, 10.313], [5.864, 2.624, 6.224], [2.331, 10.404, 1.649], [6.377, 1.064, 9.688], [8.537, 4.031, 6.895], [1.694, 6.127, 10.077], [0.663, 8.485, 3.13], [4.013, 4.706, 9.326], [2.44, 1.276, 6.118], [0.887, 9.115, 9.387], [9.959, 2.435, 8.388], [1.272, 7.472, 7.625], [7.954, 0.779, 7.485], [5.796, 3.483, 11.019], [3.887, 7.657, 8.486], [2.682, 3.514, 4.828], [10.115, 0.385, 5.966], [6.463, 9.644, 7.734], [10.128, 9.832, 0.899], [2.655, 9.841, 7.605], [0.687, 0.186, 7.886], [8.516, 7.344, 8.196], [4.65, 0.918, 0.669], [4.756, 8.858, 5.979], [9.894, 9.689, 7.91], [7.642, 5.996, 5.53], [8.307, 2.18, 0.171], [10.079, 6.816, 3.549], [7.761, 5.304, 1.957], [3.495, 10.872, 4.186], [6.152, 0.38, 5.669], [10.202, 1.09, 2.303], [3.264, 5.944, 1.328], [6.366, 9.743, 3.508], [7.597, 11.043, 1.083], [2.354, 2.542, 8.559], [0.905, 0.104, 3.999], [5.968, 7.333, 1.924], [3.375, 8.238, 3.002], [8.186, 1.026, 4.193], [5.694, 6.414, 10.774], [0.146, 3.057, 5.939], [4.562, 1.997, 3.942], [3.045, 8.401, 11.087], [10.355, 5.843, 6.028], [6.54, 2.101, 2.362], [6.424, 3.295, 8.365], [9.26, 0.072, 9.752], [10.706, 4.451, 0.763], [7.251, 8.581, 10.976], [10.817, 1.962, 0.161], [1.949, 3.815, 11.061], [0.57, 7.123, 1.164], [0.154, 4.489, 8.816], [2.287, 4.957, 7.304], [1.997, 6.326, 4.735], [7.151, 3.715, 4.54], [4.979, 9.489, 1.193]], "Ta": [[10.44, 4.105, 7.07], [6.302, 9.659, 5.37], [0.642, 9.227, 7.338], [2.18, 7.783, 9.402], [10.14, 8.167, 1.835], [9.513, 0.574, 0.475], [4.56, 9.353, 7.968], [1.4, 5.448, 1.024], [6.838, 9.365, 1.644], [5.892, 4.92, 9.639], [0.441, 7.386, 4.721], [0.128, 2.932, 2.01], [2.162, 4.269, 9.25], [2.525, 0.785, 7.938], [2.752, 1.623, 4.257], [4.154, 7.588, 1.458], [7.539, 6.558, 0.641], [6.226, 1.395, 7.842], [9.833, 0.631, 7.823], [6.487, 1.954, 4.284], [6.648, 4.422, 6.529], [6.359, 1.84, 0.487], [2.167, 9.8, 3.461], [8.8, 7.212, 6.423], [3.073, 5.063, 5.662], [9.96, 0.246, 4.056], [3.553, 10.603, 0.136]]}}, "run_times": ["melt and quench on the learned potential PET-MAD-S 1.6 (with VASP's single points, to correct its pressure), 6 runs (102 atoms): 4,783 to 5,359 s each on 4 vCPUs (Intel Xeon).", "r²SCAN+rVV10 relaxation in VASP, 6 runs (102 atoms): 1,068 to 5,495 s each on 16 vCPUs (AMD EPYC).", "r²SCAN response to a field in VASP, 4 runs (102 atoms): 2,203 to 3,880 s each on 16 vCPUs (AMD EPYC, Intel Xeon).", "r²SCAN+rVV10 force constants in VASP, 4 runs (102 atoms): 693 to 1,067 s each on 16 vCPUs (AMD EPYC).", "r²SCAN+rVV10 elastic constants in VASP, 6 runs (102 atoms): 1,336 to 2,113 s each on 16 vCPUs (AMD EPYC, Intel Xeon).", "HSE06 levels in VASP, 4 runs (102 atoms): 362 to 565 s each on 16 vCPUs (AMD EPYC, Intel Xeon).", "r²SCAN optical spectrum in VASP, 4 runs (102 atoms): 1,064 to 1,541 s each on 16 vCPUs (AMD EPYC)."]}